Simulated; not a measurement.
{"formula": "Sr2Ca2BiSbO", "space_group": "I4mm", "property": "relaxed structure and formation energy", "method": {"name": "r²SCAN+rVV10", "program": "our DFT code", "known_error": "On compounds with a large volume per atom in our tests, it missed measured formation enthalpies by 0.06 eV per atom and volumes by 1.7% on average. Its competing phases and elements may have used any of our builds. Put on one zero, their energies agreed within 0.13 meV per atom in nine of ten, but about one magnetic run in fifty ended in another state."}, "notes": ["A learned potential took the relaxation's first steps, and DFT finished it. No distortion of lower symmetry was looked for, except any that an order of spins or orbitals brings, so the crystal may be unstable against one.", "The values with spin–orbit coupling rest on a further run, with no atom moved. All the others leave it out. In our tests on six compounds, our DFT code and VASP differed by 0.01 eV per atom on average in the coupling's effect on the formation energy.", "The hull is built from a list of measured and predicted phases of these elements, in the same method. Most of those were relaxed by a learned potential and then loosely by DFT, which in a few left the potential's cell as it was.", "Without spin–orbit coupling, which lowers free atoms of Tl, Pb, Bi and Po, the cohesive energy is too high.", "A label such as Sr1 counts that element's sites, in the structure's order.", "Our list of phases has no other structure of this formula, so none was compared.", "Without spin–orbit coupling, the gap in r²SCAN+rVV10 of a compound of Pb, Bi or Po can be far wider than the real one, as it is in PbTe and Bi₂Te₃.", "With spin–orbit coupling a gap in r²SCAN+rVV10 is usually too narrow, so it needn't be nearer the real one than the gap without."], "values": {"formation_energy_eV_per_atom": -1.863, "energy_above_hull_meV_per_atom": 1, "cohesive_energy_eV_per_atom": 4.22, "band_gap_eV": 1.12, "gap_is_direct": false, "least_direct_gap_eV": 1.22, "density_g_per_cm3": 5.13, "volume_Å3_per_atom": 27.85, "magnetic_order": "none", "formation_energy_with_spin_orbit_eV_per_atom": -1.852, "band_gap_with_spin_orbit_eV": 0.7, "least_direct_gap_with_spin_orbit_eV": 0.79, "dimensions_of_bonding": 3, "is_polar": true, "nearest_neighbours_Å": {"Ca–O": 2.4, "Sr–O": 2.73, "Ca–Sb": 3.28, "Ca–Bi": 3.33}, "neighbours": {"Sr1": "1 O at 2.73 Å, 4 Sb at 3.43 Å and 1 Bi at 3.43 Å", "Sr2": "1 O at 2.87 Å, 1 Sb at 3.40 Å and 4 Bi at 3.43 Å", "Ca": "2 O at 2.40 Å (179° apart), 2 Sb at 3.28 Å and 2 Bi at 3.33 Å", "Bi": "4 Ca at 3.33 Å and 5 Sr at 3.43 Å", "Sb": "4 Ca at 3.28 Å and 5 Sr (1 at 3.40 and 4 at 3.43 Å)", "O": "4 Ca at 2.40 Å and 2 Sr at 2.73 and 2.87 Å [OCa₄Sr₂ octahedron]"}, "shortest_distances_of_other_pairs_Å": {"Ca–Ca": 3.39, "Sr–Ca": 3.65}, "lowest_mixture_of_other_formulas": [{"formula": "Sr2Ca2Bi2O", "space_group": "I4/mmm", "share_of_atoms": 0.5, "formation_energy_eV_per_atom": -1.803, "structure_is_from": "Alexandria"}, {"formula": "Sr2Ca2Sb2O", "space_group": "I4/mmm", "share_of_atoms": 0.5, "formation_energy_eV_per_atom": -1.924, "structure_is_from": "OQMD"}], "energy_above_that_mixture_meV_per_atom": 1}, "structure": {"cell": {"a": 4.792, "c": 16.982}, "sites": [["Sr", "2a", 0, 0, 0], ["Sr", "2a", 0, 0, 0.3298], ["Ca", "4b", 0, 0.5, 0.1621], ["Bi", "2a", 0, 0, 0.798], ["Sb", "2a", 0, 0, 0.5299], ["O", "2a", 0, 0, 0.1606]], "relaxed_in": "r²SCAN+rVV10", "before_relaxation": {"source": "a calculated one from the Open Quantum Materials Database", "space_group": "I4mm", "cell": {"a": 4.811, "c": 17.105}, "sites": [["Sr", "2a", 0, 0, 0], ["Sr", "2a", 0, 0, 0.3295], ["Ca", "4b", 0, 0.5, 0.1621], ["Bi", "2a", 0, 0, 0.7983], ["Sb", "2a", 0, 0, 0.5301], ["O", "2a", 0, 0, 0.1612]]}}, "repeats": [{"of": "relaxation and ground state", "report": ["VASP relaxed Sr₂Ca₂BiSbO again in r²SCAN+rVV10, from our DFT code's structure but with its own starting spins, with VASP's own PAW files and energies of the elements. Our DFT code's values are in brackets.", "It has space group I4mm, with a = 4.791 Å (4.792 Å), c = 16.981 Å (16.982 Å), and no atom shifted by more than 0.003 Å within the cell.", "Formation energy: −1.865 eV per atom (−1.863).", "Volume: 27.85 Å³ per atom (27.85).", "Gap: 1.12 eV (1.12)."], "run_times": {"this_calculation": ["The learned potential PET-OMat, finite-difference Hessian to precondition DFT's relaxation (7 atoms): 15 s on 4 vCPUs (AMD EPYC)."]}}], "notes_on_the_results": {"notes": ["The formation energy is relative to fcc Sr (ferromagnetic in r²SCAN+rVV10, unlike the real metal; the moments lower that metal by about 8 meV per Sr atom), fcc Ca, rhombohedral Bi, rhombohedral Sb and O₂ molecules.", "No moments survive from a start with parallel spins.", "The band gap is indirect, from Γ to the zone-boundary point k = (0, 0, 1). The least direct gap lies at the zone-boundary point k = (0, 0, 1). Here k is in the reciprocal axes of the conventional cell."]}, "run_times": {"relaxation_and_ground_state": ["The learned potential PET-MAD, first guess at the structure, which DFT may not use (7 atoms): 12 s on 4 vCPUs (AMD EPYC).", "Our DFT code, r²SCAN+rVV10 single point, 3 runs (7 atoms): from 8 s (32 k-points) to 15 s (243 k-points) on 4 vCPUs (AMD EPYC), summing to 38 s.", "Our DFT code, r²SCAN+rVV10 relaxation (7 atoms, 75 k-points, 5 steps): 16 s on 4 vCPUs (AMD EPYC).", "Our DFT code, r²SCAN+rVV10 single point with band energies, 2 runs (7 atoms, 75 k-points): 10 s (bands at 6 k-points) and 20 s (bands at 39 k-points) on 4 vCPUs (AMD EPYC).", "Our DFT code, r²SCAN+rVV10+SOC single point with band energies (7 atoms, 32 k-points, bands at 8 k-points): 19 s on 4 vCPUs (AMD EPYC).", "Our DFT code, r²SCAN+rVV10+SOC single point with band energies (7 atoms, 32 k-points, with a search for the band edges over many further k-points): 23 s on 16 vCPUs (AMD EPYC).", "Together these used 14 vCPU-minutes."]}}